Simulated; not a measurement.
{"formula": "C26H22CuN4O10", "space_group": "P-1", "property": "refractive index and optical absorption", "method": {"name": "r²SCAN+rVV10 by independent particles, moved to HSE06's gap, without excitons, local fields, phonons or spin–orbit coupling", "program": "dft", "known_error": "We have no test on magnets, and in our tests on 54 other crystals with direct gaps over 1.2 eV, it missed the refractive index measured below the gap by 3% on average."}, "notes": ["The onsets share the error of HSE06's gap. In our tests on nine magnetic oxides of copper, HSE06's gap was always wider than the measured one, by 1.4 eV on average.", "Coordinates of k are in the reciprocal axes of the conventional cell.", "The remaining notes are on the crystal's structure and ground state.", "Without a U, the gap in r²SCAN+rVV10 of a compound with moments on an open d shell can be several times too narrow.", "r²SCAN+rVV10 can choose the wrong magnetic order, or give one to a crystal that really has none."], "caution": "Some of these results are doubtful; see the notes after them.", "structure": {"cell": {"a": 6.582, "b": 7.53, "c": 12.65, "alpha": 83.82, "beta": 79.23, "gamma": 81.84}, "sites": [["N", "2i", 0.1886, 0.8193, 0.0782], ["N", "2i", 0.3911, 0.3126, 0.5594], ["H", "2i", 0.0457, 0.2443, 0.7959], ["H", "2i", 0.0804, 0.252, 0.1048], ["H", "2i", 0.0794, 0.1677, 0.5089], ["H", "2i", 0.0937, 0.0081, 0.3435], ["H", "2i", 0.1452, 0.3975, 0.9108], ["H", "2i", 0.186, 0.5338, 0.3008], ["H", "2i", 0.2252, 0.4885, 0.0163], ["H", "2i", 0.2929, 0.7184, 0.6057], ["H", "2i", 0.4172, -0.0175, 0.2075], ["H", "2i", 0.4431, 0.8683, 0.9614], ["H", "2i", 0.4326, 0.5186, 0.7784], ["Cu", "1a", 0, 0, 0], ["C", "2i", 0.1182, 0.7267, 0.1716], ["C", "2i", 0.2293, 0.8651, 0.7958], ["C", "2i", 0.219, 0.1531, 0.4482], ["C", "2i", 0.2284, 0.0651, 0.3563], ["C", "2i", 0.2492, 0.6028, 0.2248], ["C", "2i", 0.2454, 0.3676, 0.9723], ["C", "2i", 0.3914, 0.7893, 0.0354], ["C", "2i", 0.3954, 0.2246, 0.4614], ["C", "2i", 0.418, 0.8696, 0.708], ["C", "2i", 0.4097, 0.0513, 0.2792], ["C", "2i", 0.4245, 0.7826, 0.6155], ["C", "2i", 0.4592, 0.5728, 0.1805], ["C", "2i", 0.4681, 0.3345, 0.9173], ["O", "2i", 0.116, 0.7452, 0.7966], ["O", "2i", 0.1936, 0.2174, 0.0438], ["O", "2i", 0.2053, 0.9836, 0.8631], ["O", "2i", 0.2233, 0.3419, 0.62], ["O", "2i", 0.4444, 0.6474, 0.4237]], "relaxed_in": "r²SCAN+rVV10", "starting_structure": "a measured one from the Crystallography Open Database"}, "values": {"refractive_index_at_long_wavelengths": 1.73, "electronic_permittivity": 2.98, "refractive_index_at_589_nm": 1.76, "refractive_index_at_589_nm_by_polarisation": {"at 28° from b": 1.62, "at 37° from c": 1.76, "at 42° from a": 1.9}, "birefringence_at_long_wavelengths": 0.254, "birefringence_at_589_nm": 0.278, "abbe_number": 28, "onset_of_direct_absorption_at_1_per_μm_eV": 4.52, "onset_above_band_gap_eV": 1.32, "onset_of_direct_absorption_at_10_per_μm_eV": 5.07, "direct_absorption_at_589_nm_per_μm": 0, "efficiency_of_an_ideal_solar_cell_0.5_μm_thick_by_direct_absorption_percent": 0.6}, "ground_state": {"method": "r²SCAN+rVV10", "program": "dft", "energy_above_hull_meV_per_atom": 327, "magnetic_order": "ferromagnetic", "kind_of_order_is_decided_in_this_method": false}, "notes_on_the_results": {"notes": ["Every transition is moved up by 1.81 eV, which makes the least direct gap 3.27 eV, as in HSE06. The band gap in HSE06 is 3.20 eV, and without a phonon or the flip of a spin nothing is absorbed between the two.", "The transition across r²SCAN+rVV10's least direct gap, at the zone-boundary point k = (0.5, 0, 0), is forbidden or nearly so: its Kane energy 2|p|²/m is under 0.01 eV. The first transition at that point whose mean Kane energy is 1 eV or more lies 2.22 eV higher.", "Direct absorption that is under 1 per μm, but can still matter in a thick piece, begins at the least direct gap of 3.27 eV.", "Some polarisation reaches 1 per μm at 3.27 eV, but from 3.99 to 4.47 eV none does, and only at 4.57 eV do they all. The first polarisation lies at 15° from c and the last at 13° from b, 69° apart. In between, the strongest absorption falls back to 0.00 per μm, at 4.19 eV.", "Up to 10 eV, the mean ε₂, smoothed, has peaks of 2.2 at 5.6 eV, 5.1 at 6.6 eV and 0.83 at 9.7 eV.", "Sunlight (AM1.5G) offers 1.1 mA/cm² above the band gap of 3.20 eV, of which a film 500 nm thick on a mirror, with no reflection at its front, absorbs 0.2 by direct transitions. With only the radiative loss of a perfect absorber with that gap, a film's efficiency would be 0.6%. That is as uncertain as the absorption near the edge.", "The shift exceeds the gap that it corrects, so the strength of the absorption near the edge is uncertain. Where that absorption is strong, the index is uncertain too, even at long wavelengths. In a magnet one shift for all transitions is crude, and those within an ion's own shell, which colour many such crystals, are missing. Local fields would lower the index and the absorption most for light polarised perpendicular to its chains.", "A weaker band lies below the main absorption, and the onset at 1 per μm may be either's.", "The remaining notes are on the crystal's structure and ground state.", "The magnetic order is undecided, since the lowest states are too close to rank with confidence."]}, "run_times": {"this_property": ["HSE06 single point with band energies (63 atoms, 18 k-points, bands at 6 k-points, spin-polarised): 93 s on 32 vCPUs (AMD EPYC).", "r²SCAN+rVV10 single point with independent-particle optics, 2 runs (63 atoms, 72 k-points, spin-polarised): 2.9 min (1 k-point for the optics, 75 empty bands) and 44 min (149 empty bands) on 16 vCPUs (AMD EPYC).", "Together these used 13 vCPU-hours."]}}